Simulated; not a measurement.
{"formula": "K2Cr2TiS6", "space_group": "C2/m", "property": "magnetocrystalline anisotropy and orbital moments", "method": {"name": "r²SCAN with spin–orbit coupling, in the projected form, by second variation", "program": "dft", "known_error": "On insulators with first-row d³ or high-spin d⁵ ions in our tests, it missed the measured anisotropy by up to 0.35 meV per magnetic atom. On eight of those in the DFT code, second variation missed by up to 0.13 meV, which was half of that crystal's measured value, and gave the wrong sign for one with a tiny anisotropy. r²SCAN has no unique form for spins that can tilt. On 60 random magnets with small cells, in the DFT code but with older PAW data and coarser k-meshes, the spin–orbit part in its multicollinear form, which we trust less, differed from the projected form's by a median of 21%, and had the other sign for 6. In the projected form, second variation came within 10% of self-consistent runs for 56 of the 58 of those that had both."}, "notes": ["These values belong to the calculated collinear order, which may well not be the real one, and another order would have others.", "The anisotropy is for 0 K, and includes the dipolar energy. We haven't tested the orbital moments against measurements.", "An element's sites are numbered as they come in the structure.", "The remaining notes are on the crystal's structure and ground state.", "r²SCAN can choose the wrong magnetic order, or give one to a crystal that really has none."], "caution": "The crystal's structure or ground state is in some doubt; see the notes after the results.", "structure": {"cell": {"a": 6.09, "b": 10.589, "c": 7.702, "beta": 105.32}, "sites": [["K", "4g", 0, 0.1654, 0], ["Cr", "4h", 0, 0.3321, 0.5], ["Ti", "2c", 0, 0, 0.5], ["S", "4i", 0.278, 0, 0.321], ["S", "8j", 0.2284, 0.1668, 0.6802]], "relaxed_in": "r²SCAN", "starting_structure": "a calculated one from the Alexandria database"}, "values": {"anisotropy_constant_MJ_per_m3": 0.014, "anisotropy_energy_meV_per_magnetic_atom": 0.011, "easy_axis": "[0.72 1 −0.77]", "hard_axis": "[1 −0.38 −0.11]", "direction_is_clear_of_the_known_error": false, "orbital_moments_μB": {"spins along [0.72 1 −0.77]": {"Cr": -0.016}, "spins along [0.76 0.24 1]": {"Cr": -0.016}}}, "ground_state": {"method": "r²SCAN", "program": "dft", "energy_above_hull_meV_per_atom": 0, "magnetic_order": "antiferromagnetic", "kind_of_order_is_decided_in_this_method": false}, "notes_on_the_results": {"notes": ["In the calculated order, spins are opposed in half of the Cr–Cr pairs at 3.51 Å and in none at 3.56 Å. The real crystal's pattern can be another.", "Spin–orbit coupling is added to the collinear state by second variation. In r²SCAN the spin moments within atomic spheres are Cr ±2.72; S1 ±0.04; S2 ±0.04 and 0.00 μB. Without spin–orbit coupling, and on a rough k-mesh, the gap is about 1.2 eV.", "The easiest direction comes out as [0.72 1 −0.77]. Spins along [0.76 0.24 1] cost 0.0106 meV per magnetic atom more, and along [1 −0.38 −0.11], the hardest, 0.0317. The barrier between the first two is K = 0.0142 MJ/m³, to within about 0.0001 from the k-points and their smearing. K is less than semilocal functionals usually miss by in an insulator, so which direction is easier isn't settled. The order has less symmetry than the crystal, and this is for the domain whose spins are reversed by the shortest step along [1 −1 0] and kept by that along [110].", "In meV per magnetic atom, the energy along [0.76 0.24 1] less that along [0.72 1 −0.77] is made of −0.0047 from spin–orbit coupling in second variation and +0.0153 from the dipolar fields between the atoms (without a sample's shape). Half the change in each element's spin–orbit energy is K +0.0004, Cr −0.0052, Ti +0.0010, S −0.0008. That splits what two elements cause together equally between them, and would add up to the first part if second order were exact.", "Orbital moments are means over a site's atoms, projected on orthogonalised (Löwdin) atomic orbitals, in second variation, and positive where parallel to the atom's spin.", "The dipolar part is summed over the spin density of the run without spin–orbit coupling. It leaves out each atom's field on itself, taking an atom to be all the points that lie nearest to it. With touching spheres as the atoms, it would be +0.0141 meV per magnetic atom, in place of +0.0153.", "In its projected form, r²SCAN sees the spin density only along the direction that is being tested, so a tilt of the spins away from that direction has no exchange field.", "The finest k-mesh has 192 points, with a smearing of 0.05 eV. The directions are compared by their free energies at that smearing. The PAW data and the cutoff, of 528 eV, are the defaults of the DFT code.", "The remaining notes are on the crystal's structure and ground state.", "In its magnetic order, a distortion shifts atoms by up to 0.01 Å, which is averaged out in the structure that is given.", "Without a U, the gap in r²SCAN of a compound with moments on an open d shell can be several times too narrow."]}, "run_times": {"this_property": ["r²SCAN single point (22 atoms, 24 k-points, spin-polarised): 34 s on 8 vCPUs (Intel Xeon).", "NumPy and SciPy, dipolar sum over the spin density: 31 s on 8 vCPUs (Intel Xeon).", "r²SCAN single point with force-theorem magnetic anisotropy, continued from the converged state, 2 runs (22 atoms, 24 k-points, spin-polarised): 69 s and 4.7 min (192-point k-mesh for the non-self-consistent bands) on 8 vCPUs (Intel Xeon).", "Together these used 55 vCPU-minutes."]}}